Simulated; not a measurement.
{"formula": "CsRbPtF6", "space_group": "P-31c", "property": "relaxed structure and formation energy", "method": {"name": "r²SCAN", "program": "our DFT code", "known_error": "On oxides and halides in our tests, it missed measured formation enthalpies by 0.07 eV per atom and volumes by 1% on average. Its competing phases and elements may have used any of our builds. Put on one zero, their energies agreed within 0.13 meV per atom in nine of ten, but about one magnetic run in fifty ended in another state."}, "notes": ["A learned potential took the relaxation's first steps, and DFT finished it. No distortion of lower symmetry was looked for, except any that an order of spins or orbitals brings, so the crystal may be unstable against one.", "The values with spin–orbit coupling rest on a further run, with no atom moved. All the others leave it out. In our tests on six compounds, our DFT code and VASP differed by 0.01 eV per atom on average in the coupling's effect on the formation energy.", "The hull is built from a list of measured and predicted phases of these elements, in the same method. Most of those were relaxed by a learned potential and then loosely by DFT, which in a few left the potential's cell as it was.", "In our tests the cohesive energies of 22 transition metals missed by 0.4 eV per atom on average, and a compound carries its elements' errors in proportion.", "The formation energy is relative to bcc Cs, bcc Rb, fcc Pt and F₂ molecules.", "Our list of phases has no other structure of this formula, so none was compared.", "In our tests on compounds of Rh, Ir, Pd, Pt or Au with oxygen or a halogen, the gap in r²SCAN was typically 30 to 50% narrower than HSE06's, which may itself be too wide.", "With spin–orbit coupling a gap in r²SCAN is usually too narrow, so it needn't be nearer the real one than the gap without."], "structure": {"cell": {"a": 6.749, "c": 9.767}, "sites": [["Cs", "2b", 0, 0, 0], ["Rb", "2c", "1/3", "2/3", 0.25], ["Pt", "2d", "2/3", "1/3", 0.25], ["F", "12i", 0.0938, 0.428, 0.6384]], "relaxed_in": "r²SCAN", "before_relaxation": {"source": "a calculated one from the Alexandria database", "space_group": "P-31c", "cell": {"a": 6.912, "c": 9.32}, "sites": [["Cs", "2b", 0, 0, 0], ["Rb", "2c", "1/3", "2/3", 0.25], ["Pt", "2d", "2/3", "1/3", 0.25], ["F", "12i", 0.0944, 0.4284, 0.6328]]}}, "values": {"formation_energy_eV_per_atom": -2.34, "energy_above_hull_meV_per_atom": 58, "cohesive_energy_eV_per_atom": 3.72, "band_gap_eV": 3.39, "gap_is_direct": true, "least_direct_gap_eV": 3.39, "density_g_per_cm3": 4.55, "volume_Å3_per_atom": 21.4, "magnetic_order": "none", "formation_energy_with_spin_orbit_eV_per_atom": -2.356, "band_gap_with_spin_orbit_eV": 3.09, "least_direct_gap_with_spin_orbit_eV": 3.09, "dimensions_of_bonding": 3, "is_polar": false, "nearest_neighbours_Å": {"Pt–F": 1.95, "Rb–F": 2.84, "Cs–F": 2.96}, "neighbours": {"Cs": "6 F at 2.96 Å [CsF₆ octahedron, angles 79 to 101°]", "Rb": "6 F at 2.84 Å", "Pt": "6 F at 1.95 Å [PtF₆ octahedron]", "F": "1 Pt at 1.95 Å, 1 Rb at 2.84 Å and 1 Cs at 2.96 Å"}, "shortest_distances_of_other_pairs_Å": {"Rb–Pt": 3.9}, "lowest_mixture_of_other_formulas": [{"formula": "Cs2PtF6", "space_group": "Fm-3m", "share_of_atoms": 0.5, "formation_energy_eV_per_atom": -2.404, "structure_is_from": "the Materials Project"}, {"formula": "Rb2PtF6", "space_group": "P-3m1", "share_of_atoms": 0.5, "formation_energy_eV_per_atom": -2.391, "structure_is_from": "the Materials Project"}], "energy_above_that_mixture_meV_per_atom": 58}, "notes_on_the_results": {"notes": ["No moments survive from a start with parallel spins.", "The band gap is direct, at Γ. The conduction bands are as low at a point near k = (0.67, −0.33, 0.2), to within 0.01 eV. Here k is in the reciprocal axes of the conventional cell."]}, "run_times": {"relaxation_and_ground_state": ["The learned potential PET-MAD, first guess at the structure, which DFT may not use (18 atoms): 17 s on 4 vCPUs (AMD EPYC).", "Our DFT code, r²SCAN single point, 3 runs (18 atoms): from 13 s (18 k-points) to 23 s (144 k-points) on 4 vCPUs (Intel Xeon), summing to 56 s.", "Our DFT code, r²SCAN relaxation (18 atoms, 24 k-points, 9 steps): 34 s on 4 vCPUs (Intel Xeon).", "Our DFT code, r²SCAN single point with band energies (18 atoms, 24 k-points, bands at 39 k-points): 10 s on 16 vCPUs (AMD EPYC).", "Our DFT code, r²SCAN single point with band energies (18 atoms, 24 k-points, bands at 16 k-points): 29 s on 4 vCPUs (Intel Xeon).", "Our DFT code, r²SCAN+SOC single point with band energies, 2 runs (18 atoms, 18 k-points): 17 s (bands at 8 k-points) and 22 s (with a search for the band edges over many further k-points) on 16 vCPUs (Intel Xeon).", "Together these used 22 vCPU-minutes."]}}